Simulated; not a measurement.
{"formula": "Dy2Be2GeO7", "space_group": "P-42_1m", "property": "phonon spectrum", "method": {"name": "harmonic phonons by finite displacements in r²SCAN", "program": "Our DFT code for the forces and phonopy 4.13 for the interpolation, with our own scripts for the force constants and sums", "known_error": "In our tests of r²SCAN on insulators without moments, the highest optical frequency at Γ, without any longitudinal shift, was typically 1.3% from the measured one (91 crystals) and the entropy at 298 K 1.2% (62), with nine in ten within about 6 and 4%, but one soft polar mode was 30% too low."}, "notes": ["The force constants are from frozen waves at 6 distinct wavevectors, on a superlattice that is at least 9 Å across.", "The LO–TO splitting is from Born charges and ε∞ found by perturbation theory in our DFT code with r²SCAN.", "The optical frequencies at Γ are without the shift of the longitudinal modes.", "On a superlattice under 10 Å across the displacements may be off by 5% or more, since it has few of the long waves on which they rest.", "The sums over the modes are given whether or not the crystal survives to each temperature, and leave out anharmonicity and thermal expansion.", "The sums also lack the part of the 4f electrons that are held in the core.", "An instability between the calculated wavevectors could be missed, as could a weak one to a uniform strain.", "The Debye temperature is that of a Debye spectrum with the same mean frequency, and can lie far from the usual one, which rests on the sound waves.", "The dispersion's lines are in the reciprocal axes of the conventional cell, and run from Γ up to the wave that doubles the primitive cell. A point with * is interpolated, which is least sure for the lowest branches, and can make a real mode imaginary. At ζ = 0 the longitudinal modes have their shift for that direction. On a superlattice under 10 Å across, a low mode with * can be off by half or more, as one was in our test of HfVGe.", "Our tests of these vibrations against measurement had no crystal with a partly filled 4f shell in the core.", "The remaining notes are on the crystal's structure and ground state.", "Dy is calculated as trivalent, with its 4f electrons held in the core, so their moment and levels are left out. Its PAW file is pslibrary's, regenerated with an added f projector that was set by agreement with VASP.", "The gap in r²SCAN is usually too narrow, but the 4f levels that are left out, above all Pr's and Tb's, can really lie inside a wide gap, and make the real one narrower still."], "values": {"has_imaginary_modes": false, "highest_frequency_cm-1": 1033, "optical_frequencies_at_gamma_cm-1": [89, 89, 91, 108, 110, 127, 127, 154, 170, 170, 182, 188, 201, 201, 213, 253, 253, 259, 269, 273, 273, 288, 301, 301, 302, 313, 318, 328, 328, 345, 352, 357, 357, 385, 392, 392, 444, 465, 472, 482, 482, 484, 494, 528, 528, 584, 584, 616, 631, 637, 637, 669, 669, 752, 773, 773, 775, 775, 784, 789, 833, 838, 838, 855, 857, 906, 916, 986, 986], "highest_longitudinal_frequency_at_gamma_cm-1": 1026, "frequencies_at_zone_boundary_cm-1": {"X": [66, 66, 78, 78, 100, 100, 102, 102, 126, 126, 167, 167, 182, 182, 190, 190, 202, 202, 228, 228, 274, 274, 286, 286, 288, 288, 305, 305, 308, 308, 346, 346, 366, 366, 375, 375, 388, 388, 419, 419, 448, 448, 481, 481, 504, 504, 529, 529, 602, 602, 626, 626, 640, 640, 678, 678, 770, 770, 774, 774, 782, 782, 831, 831, 842, 842, 858, 858, 912, 912, 996, 996], "Z": [79, 79, 95, 98, 104, 113, 113, 129, 129, 142, 153, 153, 162, 177, 187, 187, 189, 207, 217, 230, 230, 237, 259, 259, 282, 282, 297, 312, 321, 323, 323, 345, 358, 373, 375, 375, 380, 394, 434, 434, 451, 476, 476, 501, 511, 511, 514, 525, 582, 582, 616, 622, 635, 638, 656, 656, 763, 763, 767, 774, 774, 781, 798, 827, 844, 847, 879, 879, 937, 970, 970, 1033], "M": [84, 84, 87, 87, 98, 98, 99, 99, 142, 142, 165, 165, 174, 174, 180, 180, 202, 202, 221, 221, 253, 253, 274, 274, 301, 301, 307, 307, 324, 324, 342, 342, 367, 367, 380, 380, 386, 386, 436, 436, 442, 442, 476, 476, 502, 502, 521, 521, 603, 603, 633, 633, 635, 635, 678, 678, 771, 771, 771, 771, 780, 780, 825, 825, 852, 852, 859, 859, 916, 916, 990, 990], "R": [89, 89, 100, 100, 103, 103, 118, 118, 129, 129, 159, 159, 174, 174, 185, 185, 204, 204, 221, 221, 242, 242, 264, 264, 282, 282, 293, 293, 322, 322, 336, 336, 351, 351, 369, 369, 418, 418, 426, 426, 455, 455, 490, 490, 511, 511, 519, 519, 583, 583, 622, 622, 635, 635, 658, 658, 760, 760, 773, 773, 782, 782, 818, 818, 844, 844, 875, 875, 970, 970, 980, 980], "A": [90, 90, 97, 97, 109, 109, 113, 113, 117, 117, 165, 165, 169, 169, 196, 196, 212, 212, 229, 229, 235, 235, 257, 257, 281, 281, 311, 311, 312, 312, 332, 332, 340, 340, 382, 382, 397, 397, 444, 444, 451, 451, 493, 493, 501, 501, 515, 515, 593, 593, 620, 620, 633, 633, 659, 659, 763, 763, 770, 770, 781, 781, 824, 824, 845, 845, 879, 879, 970, 970, 970, 970]}, "dispersion_cm-1": {"(ζ, 0, 0)": {"ζ = 0": [0, 0, 0, 89, 91, 91, 108, 110, 127, 129, 154, 170, 182, 185, 188, 201, 203, 213, 253, 259, 269, 273, 273, 285, 288, 301, 302, 313, 318, 324, 328, 328, 345, 352, 357, 380, 385, 392, 411, 444, 465, 472, 482, 484, 490, 494, 528, 528, 584, 616, 619, 631, 637, 637, 669, 694, 752, 773, 775, 775, 784, 789, 827, 833, 838, 851, 855, 857, 906, 917, 986, 1007], "ζ = 1/4*": [37, 43, 69, 88, 92, 92, 102, 105, 122, 134, 159, 171, 179, 185, 191, 193, 200, 210, 237, 248, 268, 271, 280, 280, 292, 302, 304, 309, 310, 311, 327, 345, 355, 364, 370, 380, 388, 390, 402, 438, 454, 461, 481, 483, 493, 511, 519, 532, 589, 614, 621, 629, 637, 640, 670, 689, 759, 772, 774, 775, 783, 786, 828, 834, 837, 848, 856, 858, 908, 915, 989, 1004], "ζ = 1/2": [66, 66, 78, 78, 100, 100, 102, 102, 126, 126, 167, 167, 182, 182, 190, 190, 202, 202, 228, 228, 274, 274, 286, 286, 288, 288, 305, 305, 308, 308, 346, 346, 366, 366, 375, 375, 388, 388, 419, 419, 448, 448, 481, 481, 504, 504, 529, 529, 602, 602, 626, 626, 640, 640, 678, 678, 770, 770, 774, 774, 782, 782, 831, 831, 842, 842, 858, 858, 912, 912, 996, 996]}, "(ζ, ζ, 0)": {"ζ = 0": [0, 0, 0, 89, 91, 91, 108, 110, 127, 129, 154, 170, 182, 185, 188, 201, 203, 213, 253, 259, 269, 273, 273, 285, 288, 301, 302, 313, 318, 324, 328, 328, 345, 352, 357, 380, 385, 392, 411, 444, 465, 472, 482, 484, 490, 494, 528, 528, 584, 616, 619, 631, 637, 637, 669, 694, 752, 773, 775, 775, 784, 789, 827, 833, 838, 851, 855, 857, 906, 917, 986, 1007], "ζ = 1/4*": [51, 54, 85, 93, 94, 97, 101, 102, 121, 137, 161, 167, 177, 180, 187, 192, 204, 215, 227, 237, 259, 264, 276, 283, 290, 293, 300, 303, 329, 330, 336, 349, 358, 358, 371, 376, 386, 387, 416, 445, 448, 458, 472, 478, 497, 510, 522, 526, 594, 609, 626, 633, 636, 639, 671, 686, 763, 772, 774, 775, 782, 782, 825, 831, 842, 851, 857, 859, 910, 916, 988, 1000], "ζ = 1/2": [84, 84, 87, 87, 98, 98, 99, 99, 142, 142, 165, 165, 174, 174, 180, 180, 202, 202, 221, 221, 253, 253, 274, 274, 301, 301, 307, 307, 324, 324, 342, 342, 367, 367, 380, 380, 386, 386, 436, 436, 442, 442, 476, 476, 502, 502, 521, 521, 603, 603, 633, 633, 635, 635, 678, 678, 771, 771, 771, 771, 780, 780, 825, 825, 852, 852, 859, 859, 916, 916, 990, 990]}, "(0, 0, ζ)": {"ζ = 0": [0, 0, 0, 89, 89, 91, 108, 110, 127, 127, 154, 170, 170, 182, 197, 201, 201, 226, 253, 253, 259, 269, 273, 273, 288, 301, 301, 302, 318, 328, 328, 345, 352, 357, 357, 363, 392, 392, 414, 444, 465, 472, 482, 482, 484, 496, 528, 528, 584, 584, 616, 632, 637, 637, 669, 669, 752, 773, 773, 775, 775, 784, 816, 838, 838, 843, 855, 857, 906, 986, 986, 1026], "ζ = 1/4*": [55, 55, 91, 100, 100, 104, 107, 108, 128, 128, 155, 163, 163, 185, 187, 195, 195, 214, 239, 246, 246, 248, 262, 262, 287, 287, 305, 307, 310, 324, 324, 349, 353, 368, 368, 372, 396, 415, 416, 416, 454, 479, 479, 491, 493, 520, 520, 521, 583, 583, 620, 624, 636, 638, 662, 662, 759, 767, 767, 774, 774, 782, 805, 835, 849, 852, 859, 859, 923, 979, 979, 1029], "ζ = 1/2": [79, 79, 95, 98, 104, 113, 113, 129, 129, 142, 153, 153, 162, 177, 187, 187, 189, 207, 217, 230, 230, 237, 259, 259, 282, 282, 297, 312, 321, 323, 323, 345, 358, 373, 375, 375, 380, 394, 434, 434, 451, 476, 476, 501, 511, 511, 514, 525, 582, 582, 616, 622, 635, 638, 656, 656, 763, 763, 767, 774, 774, 781, 798, 827, 844, 847, 879, 879, 937, 970, 970, 1033]}}, "density_of_states": {"bin_width_cm-1": 100, "percent_of_modes": [7, 16, 14, 14, 10, 7, 9, 8, 8, 5, 0]}, "mean_frequency_cm-1": 446, "mean_frequency_by_element_cm-1": {"Dy": 134, "Be": 697, "Ge": 316, "O": 482}, "debye_temperature_of_the_mean_frequency_K": 856, "widest_gap_cm-1": 58, "branch_groups": [{"branches": 48, "range_cm-1": [0, 533], "kinetic_energy_percent": {"O": 60, "Dy": 25, "Ge": 10}}, {"branches": 6, "range_cm-1": [582, 641], "kinetic_energy_percent": {"O": 57, "Be": 41}}, {"branches": 2, "range_cm-1": [655, 694], "kinetic_energy_percent": {"Be": 65, "O": 32}}, {"branches": 12, "range_cm-1": [752, 879], "kinetic_energy_percent": {"O": 64, "Be": 29}}, {"branches": 4, "range_cm-1": [906, 1033], "kinetic_energy_percent": {"Be": 61, "O": 38}}], "zero_point_energy_meV_per_atom": 83.0, "vibrational_free_energy_meV_per_atom": {"50 K": 83, "100 K": 82, "200 K": 74, "298 K": 60, "600 K": -14, "1000 K": -166}, "vibrational_entropy_J_per_K_mol_atoms": {"50 K": 1.0, "100 K": 3.9, "200 K": 10.5, "298 K": 16.4, "600 K": 30.3, "1000 K": 42.1}, "isochoric_heat_capacity_J_per_K_mol_atoms": {"50 K": 2.4, "100 K": 6.4, "200 K": 12.9, "298 K": 17.0, "600 K": 22.2, "1000 K": 23.8}, "isochoric_specific_heat_at_298_K_J_per_g_K": 0.386, "mean_on_site_force_constant_N_per_m": {"Dy": 223, "Be": 282, "Ge": 642, "O": 268}, "rms_displacement_along_one_axis_at_298_K_Å": {"Dy": 0.064, "Be": 0.07, "Ge": 0.056, "O": 0.074}, "rms_displacement_along_one_axis_at_0_K_Å": {"Dy": 0.03, "Be": 0.057, "Ge": 0.033, "O": 0.053}, "rms_displacement_by_axis_at_298_K_Å": {"Dy": {"c": 0.065, "perpendicular to c": 0.063}, "Be": {"c": 0.067, "perpendicular to c": 0.071}, "Ge": {"c": 0.058, "perpendicular to c": 0.056}, "O": {"c": 0.069, "perpendicular to c": 0.076}}}, "structure": {"cell": {"a": 7.382, "c": 4.777}, "sites": [["Dy", "4e", 0.1582, 0.6582, 0.4945], ["Be", "4e", 0.3648, 0.8648, 0.0479], ["Ge", "2a", 0, 0, 0], ["O", "2c", 0, 0.5, 0.8145], ["O", "4e", 0.3578, 0.8578, 0.7177], ["O", "8f", 0.0811, 0.1712, 0.7832]], "relaxed_in": "r²SCAN", "starting_structure": "a measured one from the Crystallography Open Database"}, "ground_state": {"method": "r²SCAN", "program": "our DFT code", "energy_above_hull_meV_per_atom": 0, "magnetic_order_without_4f_moments": "none"}, "notes_on_the_results": {"notes": ["The zone's boundary is listed only where a wave doubles the cell. The softest mode there has 71% of its kinetic energy on Dy, 17% on O and 10% on Ge, and moves the atoms mostly along c."]}, "run_times": {"this_property": ["Our DFT code, r²SCAN single point (24 atoms, 64 k-points): 26 s on 4 vCPUs (AMD EPYC).", "Our DFT code, r²SCAN single point, 91 runs: from 11 s (24 atoms, 64 k-points) to 29 s (48 atoms, 32 k-points) on 16 vCPUs (AMD EPYC), summing to 31 min.", "Our DFT code, r²SCAN DFPT permittivity and Born charges with their ground state (24 atoms, 45 k-points, 96-point k-mesh for the field's response in a reduced basis): 92 s on 16 vCPUs (AMD EPYC).", "phonopy, phonon spectrum and thermal properties from given force constants (24 atoms): 8 s on 4 vCPUs (Intel Xeon).", "phonopy, phonon density of states from given force constants (24 atoms): 2 s on 4 vCPUs (Intel Xeon).", "phonopy, phonon dispersion from given force constants (24 atoms): 2 s on 4 vCPUs (Intel Xeon).", "Together these used 8.8 vCPU-hours."]}}